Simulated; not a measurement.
{"formula": "MgTiIrAl", "space_group": "F-43m", "property": "point defect", "of": {"defect": "C on Al's site"}, "method": {"name": "HSE06 supercell at one k-point, with the atoms held where r²SCAN left them after a search in PBEsol, and corrected for its size", "program": "VASP 6.6.1, with our DFT code for the band gap and the permittivities, and pydefect 0.10.1 for the correction"}, "notes": ["This method can miss carriers that trap themselves on low-spin Co in its oxides, so it may miss one on Ir here, and a shallow level may in truth be deep.", "The remaining notes are on the crystal's structure and ground state.", "In an intermetallic compound, boride, carbide or silicide of a transition metal, the gap in r²SCAN can be too wide as well as too narrow."], "caution": "Some of these results are doubtful; see the notes after them.", "values": {"host_band_gap_eV": 1.62, "stable_charges": null, "transition_levels": [{"charges": "0/-1", "above_valence_band_eV": null, "below_conduction_band_eV": null}, {"charges": "-1/-3", "above_valence_band_eV": null, "below_conduction_band_eV": null}]}, "structure": {"cell": {"a": 6.215}, "sites": [["Mg", "4a", 0, 0, 0], ["Ti", "4c", 0.25, 0.25, 0.25], ["Ir", "4b", 0.5, 0.5, 0.5], ["Al", "4d", 0.75, 0.75, 0.75]], "relaxed_in": "r²SCAN", "starting_structure": "a calculated one from the Open Quantum Materials Database"}, "ground_state": {"method": "r²SCAN", "program": "our DFT code", "energy_above_hull_meV_per_atom": 7, "magnetic_order": "none"}, "notes_on_the_results": {"notes": ["Charges from +1 to −3 were calculated, in a supercell of 52 atoms whose images lie 9.8 Å apart. There, at one mean-value k-point, away from Γ, VASP relaxed 22 defect structures with PBEsol, and then, with r²SCAN, the best at each charge that the defect held. A relaxation stops, often at its first step in the second functional, once it is predicted to gain under 4 meV more in the first or 8 meV in the second, and that gain is counted. One that runs out of steps may have up to 50 meV left. The size correction (after Kumagai and Oba) uses a static permittivity of 36.", "VASP then ran HSE06 on four of the defect's structures and on the perfect cell, with the atoms held. Those are the states that were stable in r²SCAN or might become so, and the hybrid hasn't tested any other charge. The valence-band top is the perfect cell's highest level, moved by r²SCAN's step from its k-point to the true top, and the gap of 1.6 eV is HSE06's by our DFT code. These values leave out spin–orbit coupling, which narrows the ground state's gap by 0.07 eV.", "As the Fermi level rises through the gap, the defect's charge seems to go from 0 to −1, then −3. (0/−1) is shallow: no deeper state of its hole was found, and a hydrogen-like model with a calculated band mass of 1 free-electron masses binds it by roughly 0.011 eV. (−1/−3) isn't settled: at a charge of −2, its hole might trap itself in so polar a crystal, and no distortion that would trap it was calculated. Whatever that state's energy, the charges −1 and −3 cross 0.20 eV above the valence-band top and 1.42 eV below the conduction-band bottom. The charge of −1 may not be stable at all, since the state at a charge of −2 may lie lower. No positive state was found to be stable in the gap.", "Counting from the valence-band top, the study from r²SCAN's energies, in the same gap, has (0/−1) shallow, about 0.011 eV from the valence-band top by a hydrogen-like model; (−1/−3) unsettled at 0.22 eV.", "At a charge of −1, it has 1 Ti at 1.91 Å, 3 Mg at 2.08 to 2.16 Å and 2 Ir at 2.12 to 2.17 Å, where Al had 4 Mg at 2.69 Å, 4 Ir at 2.69 Å and 6 Ti at 3.11 Å (of which 1 Mg is now 3.70 Å away, 5 Ti are now 3.48 to 4.70 Å away and 2 Ir are now 3.88 to 3.90 Å away), and lies 1.5 Å off the site, and one Mg atom has moved 2.0 Å towards the defect's site. At a charge of −3, it has 1 Ir at 1.96 Å, 2 Mg at 1.98 to 2.31 Å, 2 Ti at 2.06 Å and 1 Al at 2.12 Å, where Al had 4 Mg at 2.69 Å, 4 Ir at 2.69 Å and 6 Ti at 3.11 Å (of which 2 Mg are now 3.44 to 3.47 Å away, 4 Ti are now 3.91 to 4.88 Å away and 3 Ir are now 3.56 to 4.68 Å away), and lies 2.2 Å off the site, and one Mg atom has moved 2.5 Å towards the defect's site.", "These further numbers aren't settled. Another state at a charge of 0 isn't counted, since some of the charge is in a band. If it is counted, then by HSE06's own states, at 0, −1 and −3, (0/−3) lies 0.21 eV above the valence-band top, and the metastable (0/−1) lies 0.23 eV above the valence-band top. The energy of so spread a hole depends on the cell. At its one k-point, the perfect crystal's highest filled level lies 0.13 eV below the valence-band top, and the hole gains up to 0.17 eV by exchange with itself.", "At a charge of −3 it has moved so far that it is really an interstitial beside a vacancy. Only the nearest neighbours are listed, so longer bonds may be left out."], "on_the_method": {"known_error": "Twenty donors' levels were 0.13 eV from measured ones on average, but the eight deeper than 0.1 eV were 0.3 off and the worst 1.2."}}, "run_times": {"this_property": ["Our DFT code, r²SCAN single point (4 atoms, 6×6×6 k-mesh): 4 s on 4 vCPUs (Intel Xeon).", "Our DFT code, HSE06 single point with band energies (4 atoms, 6×6×6 k-mesh, bands at 2 k-points): 13 s on 16 vCPUs (Intel Xeon).", "Our DFT code, r²SCAN single point with band energies (4 atoms, 7×7×7 k-mesh, bands at 4 k-points): 5 s on 4 vCPUs (Intel Xeon).", "Our DFT code, r²SCAN DFPT Γ-point phonons, permittivity and Born charges with their ground state (4 atoms, 7×7×7 k-mesh, further k-points of its own for the field's response): 17 s on 4 vCPUs (Intel Xeon).", "pydefect, finite-size charge corrections, 25 runs: 2 to 3 s each on 4 vCPUs, summing to 53 s.", "Its runs, timed or not, include those on the perfect crystal, and the semilocal search for the defect's structures."]}}